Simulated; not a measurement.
{"formula": "RbIn4", "space_group": "I4/mmm", "property": "optical response and colour of a metal", "method": {"name": "r²SCAN", "program": "dft", "known_error": "In our tests on 21 metals, its reflectance near 633 nm missed the measured one by 4 percentage points in the median, but by 19 to 28 in copper, TiN and AuAl₂, and in an earlier test by 38 in VN."}, "notes": ["The spectrum is that of independent particles, without local fields or spin–orbit coupling. The free electrons' damping isn't calculated, but taken as 0.1 eV. The transitions between bands are smeared by 0.1 eV, and their lifetimes, which would smooth peaks and dips, are left out.", "A reflectance is a flat surface's at normal incidence, and the colour is that of its mirror reflection in daylight. They and ε are means over polarisations. The film is free-standing and has that mean ε, and the sunlight is AM1.5G. The sphere is far smaller than the wavelength, and a value for a range is a mean over photon energy. The dip is the lowest clear local minimum from 390 to 750 nm, and its place is only rough.", "The lowest plasmon is taken as the first energy at which ε₁ rises through zero with an ε₂ under 2, or under 5 if that zero is sharp. The strongest peak of energy loss can lie far higher. Over 8 eV ε₁ often grazes zero, so the plasmon can be many eV wide, and another zero could have counted. Its energy hasn't been tested against measurement."], "structure": {"cell": {"a": 4.929, "c": 12.748}, "sites": [["Rb", "2a", 0, 0, 0], ["In", "4d", 0, 0.5, 0.25], ["In", "4e", 0, 0, 0.3861]], "relaxed_in": "r²SCAN", "starting_structure": "a calculated one from the Materials Project"}, "values": {"unscreened_plasma_energy_of_free_electrons_eV": 4.6, "least_unscreened_plasma_energy_over_polarisations_eV": 2.8, "polarisation_of_plasmon_and_onset": "across c", "lowest_plasmon_eV": 10.14, "interband_onset_eV": null, "reflectance_percent": {"450 nm": 53, "550 nm": 64, "633 nm": 58, "650 nm": 59}, "permittivity_at_633_nm": {"ε1": 0.23, "ε2": 24}, "dip_in_reflectance": {"wavelength_nm": 410, "reflectance_percent": 52}, "interband_ε2": {"0.5 eV": 40, "0.75 eV": 16, "1 eV": 9.3, "1.25 eV": 27, "1.5 eV": 18, "2 eV": 24, "3 eV": 12, "5 eV": 3.5}, "colour_CIELAB": {"L*": 82, "a*": -4, "b*": 7, "C*": 8}, "sunlight_absorbed_by_an_opaque_piece_percent": 40, "daylight_through_a_10_nm_film_percent": 21, "width_of_hyperbolic_range_eV": 0.0, "absorption_of_a_small_sphere_in_water_um2_per_um3": {"400 to 700 nm": 18, "700 to 1350 nm": 5.3}, "mean_interband_ε2_from_800_to_2500_nm": 19}, "ground_state": {"method": "r²SCAN", "program": "dft", "energy_above_hull_meV_per_atom": 0, "magnetic_order": "none"}, "notes_on_the_results": {"notes": ["The free electrons' plasma energy is 4.60 eV (5.3 across c and 2.8 along c). The plasmon is given for light polarised across c, where the crystal conducts best. That polarisation's ε₁ first rises through zero at 1.05 eV, but with an ε₂ of 15 that is too damped to count as a plasmon. The lowest zero that is sharp, or has little loss, is the plasmon at 10.14 eV.", "Up to 8 eV, the mean ε₂ of the transitions between bands has local peaks of 27 at 1.3 eV and 24 at 2.0 eV. For light polarised across c, the ε₂ of the transitions between bands is already over 1 at 0.3 eV, the lowest energy that is looked at, so no onset is given. A clear window, in which it stays under 1 just above the plasmon, is looked for only where the plasmon lies under 5 eV.", "At 633 nm, by axis, ε is −4.9 + 17i across c and 10 + 37i along c. Depending on the polarisation, it reflects 57% across c and 60% along c, a contrast of 3 points.", "The absorption of a small sphere of it in water has no strong, clear peak between 0.5 and 5 eV, but rises to 143 μm² per μm³ by 5 eV. The sphere's plasmon needs ε₁ near −3.5 and a small ε₂.", "From 1.22 eV to 2.13 eV, ε₁ is negative for one polarisation and positive for another, and that is the widest of several such stretches. But to count as hyperbolic it has to be larger in size than ε₂ in both, and no such range is 0.05 eV wide. Within that stretch it comes nearest at 1.44 eV, where ε is −14 + 23i across c and 24 + 11i along c."]}, "run_times": {"this_property": ["r²SCAN single point with independent-particle optics (5 atoms, 400 k-points, 43 empty bands): 6.2 min on 4 vCPUs (AMD EPYC)."]}}